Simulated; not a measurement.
{"formula": "CaAlCl5", "space_group": "C2/c", "property": "relaxed structure and formation energy", "method": {"name": "r²SCAN+rVV10", "program": "dft"}, "notes": ["The hull is built from a list of measured and predicted phases of these elements, in the same method. Most of those were relaxed by a learned potential and then loosely by DFT, which in a few left the potential's cell as it was.", "A label such as Cl1 counts that element's sites, in the structure's order.", "The formation energy is relative to fcc Ca, fcc Al and Cl₂ molecules.", "Our list of phases has no other structure of this formula, so none was compared.", "The gap of a halide in r²SCAN+rVV10 is typically 25 to 35% too narrow, by our tests."], "values": {"formation_energy_eV_per_atom": -2.209, "energy_above_hull_meV_per_atom": 55, "cohesive_energy_eV_per_atom": 4.0, "band_gap_eV": 5.68, "gap_is_direct": true, "least_direct_gap_eV": 5.68, "density_g_per_cm3": 2.0, "volume_Å3_per_atom": 29.01, "magnetic_order": "none", "dimensions_of_bonding": 3, "is_polar": false, "nearest_neighbours_Å": {"Al–Cl": 2.15, "Ca–Cl": 2.61}, "neighbours": {"Ca": "6 Cl (2 at 2.61, 2 at 2.78 and 2 at 2.81 Å) [CaCl₆ octahedron, angles 83 to 97°]", "Al": "4 Cl at 2.15 Å [AlCl₄ tetrahedron, angles 106 to 115°]", "Cl1": "2 Ca at 2.61 Å (145° apart)", "Cl2": "1 Al at 2.15 Å and 1 Ca at 2.81 Å", "Cl3": "1 Al at 2.15 Å and 1 Ca at 2.78 Å"}, "lowest_mixture_of_other_formulas": [{"formula": "AlCl3", "space_group": "C2/m", "share_of_atoms": 0.571, "formation_energy_eV_per_atom": -1.856, "structure_is_from": "the Materials Project"}, {"formula": "CaCl2", "space_group": "Pbca", "share_of_atoms": 0.429, "formation_energy_eV_per_atom": -2.808, "structure_is_by_analogy": true}], "energy_above_that_mixture_meV_per_atom": 55}, "structure": {"cell": {"a": 10.125, "b": 9.219, "c": 9.96, "beta": 119.11}, "sites": [["Ca", "4a", 0, 0, 0], ["Al", "4e", 0, 0.4201, 0.25], ["Cl", "4e", 0, 0.9149, 0.25], ["Cl", "8f", 0.0258, 0.2942, 0.4431], ["Cl", "8f", 0.1926, 0.4393, 0.8309]], "relaxed_in": "r²SCAN+rVV10", "before_relaxation": {"source": "a calculated one from the Alexandria database", "space_group": "C2/c", "cell": {"a": 10.394, "b": 9.947, "c": 10.036, "beta": 119.33}, "sites": [["Ca", "4a", 0, 0, 0], ["Al", "4e", 0, 0.3967, 0.25], ["Cl", "4e", 0, 0.9182, 0.25], ["Cl", "8f", 0.0176, 0.2786, 0.4391], ["Cl", "8f", 0.1882, 0.47, 0.833]]}}, "notes_on_the_results": {"notes": ["DFT reaches this structure both by itself and after a learned potential has taken the relaxation's first steps. No distortion of lower symmetry was looked for, except any that an order of spins or orbitals brings, so the crystal may be unstable against one.", "Through its 6 Cl, Ca shares corners with 2 Ca (Ca–Cl–Ca 145°) and 4 Al. Through its 4 Cl, Al shares corners with 4 Ca.", "The CaCl₂ in the mixture lies 10 meV per atom below a measured form, which is in space group Pnnm (COD 1011280).", "No moments survive from a start with parallel spins.", "The band gap is direct, at Γ. The valence bands are as high at a point near k = (0.17, 0, −0.5), to within 0.01 eV. Here k is in the reciprocal axes of the conventional cell."], "on_the_method": {"known_error": "On compounds with a large volume per atom in our tests, it missed measured formation enthalpies by 0.06 eV per atom and volumes by 1.7% on average. Its competing phases and elements may have used any of our builds. Put on one zero, their energies agreed within 0.13 meV per atom in nine of ten, but about one magnetic run in fifty ended in another state."}}, "run_times": {"relaxation_and_ground_state": ["The learned potential PET-MAD, first guess at the structure, which DFT may not use (14 atoms): 16 s on 4 vCPUs (AMD EPYC).", "r²SCAN+rVV10 single point, 3 runs (14 atoms): from 8 s (120 k-points) to 11 s (30 k-points, spin-polarised) on 16 vCPUs (Intel Xeon), summing to 28 s.", "r²SCAN+rVV10 relaxation, 3 runs (14 atoms): from 6 s (30 k-points, 6 steps) to 12 s (18 k-points, 6 steps) on 16 vCPUs, summing to 24 s.", "r²SCAN+rVV10 single point with band energies, 2 runs (14 atoms, 30 k-points): 7 s (bands at 16 k-points) and 22 s (bands at 72 k-points) on 16 vCPUs (Intel Xeon).", "Together these used 23 vCPU-minutes."]}}